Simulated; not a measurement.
{"formula": "Zr3MnAl3Ge2", "space_group": "P-62m", "property": "magnetic ordering temperature, exchange couplings and magnons", "method": {"name": "r²SCAN linear response, with a classical Monte Carlo", "program": "The DFT code and UppASD 6.0.2"}, "notes": ["The spins are turned slightly, with all the electrons free to relax, and the energy is mapped on E = −Σ J e·e over pairs of unit vectors, so a positive J favours parallel spins.", "The Curie–Weiss temperature is much rougher than an ordering temperature, and can have the wrong sign where couplings compete.", "A coupling's neighbours are the number of such pairs that an atom of its first site has, on average.", "The remaining notes are on the crystal's structure and ground state.", "r²SCAN can give a metal moments that are too large, or that the real one lacks, and can choose the wrong order."], "caution": "Some of these results are doubtful; see the notes after them.", "structure": {"cell": {"a": 6.678, "c": 4}, "sites": [["Zr", "3f", 0.4012, 0, 0], ["Mn", "1a", 0, 0, 0], ["Al", "3g", 0.7681, 0, 0.5], ["Ge", "2d", "1/3", "2/3", 0.5]], "relaxed_in": "r²SCAN", "starting_structure": "a calculated one from the Alexandria database"}, "values": {"neel_temperature_K": 224, "mean_field_temperature_K": 493, "curie_weiss_temperature_K": -601, "model_keeps_the_order": true, "magnon_bandwidth_meV": 281, "fastest_magnon_speed_km_per_s": 160, "mean_spins_with_what_they_induce_μB": {"Mn": 0.99}, "chief_couplings": [{"pair": "Mn–Mn", "distance_Å": 4.0, "neighbours": 2, "spins": "opposed", "J_meV": -52.6}, {"pair": "Mn–Mn", "distance_Å": 6.68, "neighbours": 6, "spins": "67% opposed", "J_meV": -6.9}, {"pair": "Mn–Mn", "distance_Å": 7.78, "neighbours": 8, "spins": "parallel", "J_meV": -0.5}, {"pair": "Mn–Mn", "distance_Å": 7.78, "neighbours": 4, "spins": "opposed", "J_meV": -0.2}, {"pair": "Mn–Mn", "distance_Å": 11.57, "neighbours": 6, "spins": "67% opposed", "J_meV": -1.9}]}, "ground_state": {"method": "r²SCAN", "program": "dft", "energy_above_hull_meV_per_atom": 70, "magnetic_order": "antiferromagnetic"}, "notes_on_the_results": {"notes": ["In this calculation it is a metal. The moment on Zr (0.21 μB) counts as induced, and not as a spin. Induced moments are by Hirshfeld's partitioning.", "All of one atom's couplings add up to: Mn +124 meV. In such a sum each counts as positive where it favours this order. The model fades them out between 12 and 24 Å, and each sum is of the faded ones, though the chief couplings are given whole. Pairs that the crystal's symmetry relates have different couplings in this order, which no Heisenberg model on a rigid lattice would give. The couplings are therefore averaged, and then add up to: Mn +127 meV. In the model, parallel spins lie 141 meV per spin above this order, with the structure held.", "In the model this order is stable against every small turn, so no spiral, canting or other order lies lower. That is for the averaged couplings. With those that were calculated, a small turn lowers this order's energy. But the DFT code, with all the couplings that its k-mesh gives and none faded out, warned that the order is unstable. So it is doubtful that the order holds, though the model keeps it.", "Moments this small change their size as they turn, which the model leaves out, so the temperatures may be wrong by a factor of two or more.", "The magnons are from linear spin-wave theory without anisotropy. The long waves' speed in the slowest direction couldn't be settled. The higher magnons would be broadened by the electrons' spin flips. The model holds these small moments at a fixed size, so its magnons may be far off.", "The response is on a k-mesh of 360 points, with a smearing of 0.1 eV.", "A metal's distant couplings converge slowly. In our test on 142 metals of up to 16 atoms, by the force theorem, a k-mesh 1.5 times as fine, with the couplings faded out by 36 Å, changed the mean-field temperature by a median 1%. It changed those stiffnesses and magnon speeds that we would give as values by a median 3%, and one in ten by over 14%, and it reversed the order's stability against small turns in 9 of the metals.", "The model couldn't be checked against the crystal's own energy with parallel spins."]}, "run_times": {"this_property": ["r²SCAN single point (18 atoms, 48 k-points, spin-polarised, light settings): 16 s on 4 vCPUs (AMD EPYC).", "r²SCAN single point with exchange couplings (18 atoms, 360 k-points, spin-polarised): 17 min on 16 vCPUs (Intel Xeon).", "UppASD, classical Heisenberg Monte Carlo temperature scan with the model's ground state and spin waves (2 spins and 364 couplings per cell, supercells of some thousands of spins): 2.5 min on 2 vCPUs (AMD EPYC).", "Together these used 4.6 vCPU-hours."]}}